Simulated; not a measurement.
{"formula": "C20H4F10O6", "space_group": "P2_1/c", "property": "point defect", "of": {"defect": "H vacancy", "site": ["H", "4e", 0.1483, 0.6741, 0.4228]}, "method": {"name": "HSE06 supercell at one k-point, with the atoms held where r²SCAN+rVV10 left them after a search in PBEsol, and corrected for its size", "program": "VASP 6.6.1, with our DFT code for the band gap and the permittivities, and pydefect 0.10.1 for the correction"}, "notes": ["The remaining notes are on the crystal's structure and ground state.", "In a crystal of molecules, the gap in r²SCAN+rVV10 was typically 35 to 45% narrower than by G₀W₀ in our tests."], "caution": "Some of these results are doubtful; see the notes after them.", "values": {"host_band_gap_eV": 4.66, "stable_charges": [1, 0, -1], "transition_levels": [{"charges": "+1/0", "above_valence_band_eV": 0.79, "below_conduction_band_eV": 3.87}, {"charges": "0/-1", "above_valence_band_eV": 3.92, "below_conduction_band_eV": 0.74}]}, "structure": {"cell": {"a": 5.846, "b": 9.977, "c": 16.893, "beta": 108.88}, "sites": [["C", "4e", 0.0089, 0.187, 0.381], ["C", "4e", 0.0348, 0.0758, 0.3355], ["C", "4e", 0.1468, 0.1993, 0.8831], ["C", "4e", 0.2023, 0.0779, 0.2932], ["C", "4e", 0.3144, 0.1983, 0.8411], ["C", "4e", 0.3433, 0.1906, 0.2957], ["C", "4e", 0.3313, 0.6954, 0.4229], ["C", "4e", 0.409, 0.6732, 0.9564], ["C", "4e", 0.4746, 0.1878, 0.1784], ["C", "4e", 0.4674, 0.5618, 0.984], ["H", "4e", 0.1483, 0.6741, 0.4228], ["H", "4e", 0.4552, 0.6175, 0.4574], ["O", "4e", 0.2757, 0.1854, 0.1282], ["O", "4e", 0.3141, 0.6881, 0.3353], ["O", "4e", 0.4704, 0.6908, 0.2369], ["F", "4e", 0.0997, 0.0327, 0.6674], ["F", "4e", 0.1219, 0.0927, 0.9272], ["F", "4e", 0.1469, 0.6847, 0.0768], ["F", "4e", 0.2314, 0.5305, 0.7515], ["F", "4e", 0.4558, 0.0914, 0.8471]], "relaxed_in": "r²SCAN+rVV10", "starting_structure": "a measured one from the Crystallography Open Database"}, "ground_state": {"method": "r²SCAN+rVV10", "program": "our DFT code", "energy_above_hull_meV_per_atom": 429, "magnetic_order": "none"}, "notes_on_the_results": {"notes": ["Charges from +3 to −1 were calculated, in a supercell of 160 atoms whose images lie 11.6 Å apart. There, at one mean-value k-point, away from Γ, VASP relaxed ten defect structures with PBEsol, and then, with r²SCAN+rVV10, the best at each charge that the defect held. A relaxation stops, often at its first step in the second functional, once it is predicted to gain under 4 meV more in the first or 8 meV in the second, and that gain is counted. One that runs out of steps may have up to 50 meV left. The size correction (after Kumagai and Oba) uses a static permittivity of 2.4 to 3.2 by axis. Of two sites it is on the one that is lowest at a charge of +1, by 0.00 eV in PBEsol. Its other charges were started only there, and on another site its levels may differ.", "VASP then ran HSE06 on three of the defect's structures and on the perfect cell, with the atoms held. Those are the states that were stable in r²SCAN or might become so, and the hybrid hasn't tested any other charge. The valence-band top is the perfect cell's highest level, moved by r²SCAN's step from its k-point to the true top, and the gap of 4.7 eV is HSE06's by our DFT code.", "As the Fermi level rises through the gap, the defect's charge goes from +1 to 0, then −1. (+1/0) lies 0.79 eV above the valence-band top and 3.87 eV below the conduction-band bottom. (0/−1) lies 3.92 eV above the valence-band top and 0.74 eV below the conduction-band bottom.", "Counting from the valence-band top, the study from r²SCAN+rVV10's energies, in the same gap, has (+1/0) at 0.80 eV; (0/−1) at 3.83 eV.", "At a charge of +1, one H atom nearby moves 2.1 Å, into the empty site (so that the vacancy is then on that atom's site), and then has 1 C at 1.09 Å. At a charge of 0, with one unpaired electron and 81% of the atoms' spin on four C, one H atom nearby moves 2.0 Å, into the empty site (so that the vacancy is then on that atom's site), and then has 1 C at 1.08 Å. At a charge of −1, one H atom nearby moves 2.0 Å, into the empty site (so that the vacancy is then on that atom's site), and then has 1 C at 1.08 Å.", "At a charge of +1, 0 and −1 the vacancy has moved from the site that is named to a neighbouring one, which may be of another kind. Only the nearest neighbours are listed, so longer bonds may be left out.", "In the study in r²SCAN, the last electron at a charge of −1 is bound hardly more deeply, if at all, than one that traps itself in the perfect crystal, which gains 0.97 eV with its self-interaction avoided. So it may belong or pass to the host, and that charge may not be stable. HSE06 often makes so wide a gap too narrow, by a few tenths of an eV or, in the widest, by over 2 eV, so levels may lie further from one edge or both than is given, and one just inside the true gap may be missed.", "The remaining notes are on the crystal's structure and ground state.", "Its volume ends 5% smaller than in the measured structure from which it began. The calculation leaves out thermal and zero-point expansion."], "on_the_method": {"known_error": "This sort of defect wasn't checked systematically, but donors' levels deeper than 0.1 eV were 0.3 eV from measured ones on average, and anion vacancies' 0.5 eV."}}, "run_times": {"this_property": ["Our DFT code, r²SCAN single point, 2 runs (80 atoms): 10 s (12 k-points) and 39 s (48 k-points) on 16 vCPUs (Intel Xeon).", "Our DFT code, r²SCAN single point with band energies, 3 runs (80 atoms): from 29 s (12 k-points, bands at 20 k-points) to 36 s (12 k-points, bands at 46 k-points) on 16 vCPUs (Intel Xeon), summing to 94 s.", "Our DFT code, HSE06 single point with band energies (80 atoms, 6 k-points, bands at 1 k-point): 3.0 min on 32 vCPUs (Intel Xeon).", "Our DFT code, r²SCAN DFPT Γ-point phonons, permittivity and Born charges with their ground state (80 atoms, 12 k-points, further k-points of its own for the field's response): 7.8 min on 16 vCPUs (Intel Xeon).", "pydefect, finite-size charge corrections, 11 runs: 2 to 3 s each on 4 vCPUs (AMD EPYC), summing to 26 s.", "Its runs, timed or not, include those on the perfect crystal, and the semilocal search for the defect's structures."]}}